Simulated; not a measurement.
{"material": "amorphous B₀.₅Ti₀.₅O₁.₀₇N₀.₄₆ on 4H-SiC", "family": "amorphous insulators on GaN and silicon carbide", "design": {"channel": "4H-SiC", "host": "B", "guest": "Ti", "share": 0.5, "nitrogen": 0.3}, "what": "one periodic stack of amorphous B₀.₅Ti₀.₅O₁.₀₇N₀.₄₆ and 4H-SiC(0001), with two interfaces", "formula": "Ti23B23C120H24N25O55Si120", "method": "Quenched from the melt with the learned potential PET-MAD, and partly relaxed in r²SCAN with the channel's inner planes held. The barriers use this stack's line-up, HSE06 edges for the channel, and dielectric-dependent PBE0 edges for the vibrating glass. The channel is two mirrored halves, whose backs are capped with hydrogen and face each other across a gap.", "check_against_measurements": {"summary": "Barriers for holes were compared with 18 photoemission values from three groups, mostly of simple oxides on GaN. A change of insulator within one group's values was 0.63 eV off, against 1.03 eV for predicting no change, but among the metal oxides alone it was hardly better than predicting no change. Barriers for electrons failed the same check (1.6 eV off, no better than no change), and oxynitrides, the interface's own dipole and the other properties are unchecked.", "properties": {"barrier for holes": {"bar": "missed, with an error in a change of 0.63 eV, where 0.5 was allowed and predicting no change gives 1.03", "least_change_taken_as_resolved": "0.65 eV"}}, "failed": {"barrier for electrons": "an error in a change of 1.63 eV, against a bar of 0.50 and 1.60 for predicting no change"}}, "known_limit": "Against 12 measured cases on GaN and SiC, ten of this method's conduction edges were within about 0.8 eV, as often high as low. MgO's was about 3 eV too low, and that of an oxide of Al and Ti 1.5 eV too high. So a change in the barrier for electrons between insulators was no better than predicting none.", "caveats": ["By our own rule, a cell is partly crystallised if its cations' strongest Bragg peak is over half a perfect crystal's. Glassy ones have 0.15 to 0.4 of it, and some lie between.", "The hybrid's gaps of these glasses can miss those of real films by about 2 eV either way. Silica's is 9.9 eV against a measured 8.9 (Afanas'ev and Stesmans, 2000), and MgO's barriers on GaN are 2.3 eV for holes and 0.1 for electrons, against a measured 1.2 and 2.8 (Supardan and colleagues, 2019)."], "quench_ps": 13.8, "partly_crystallised": false, "strongest_bragg_peak_of_the_cations": 0.206, "barriers_ev": {"electrons": -0.575, "holes": 1.506}, "r2scan_gap_at_one_k_point_ev": 0.097, "largest_force_left_ev_angstrom": 0.081, "structure_from_learned_potential": {"lattice_angstrom": [[9.228, 5.328, 0.0], [-9.228, 5.328, 0.0], [0.0, 0.0, 45.386]], "sites_fractional": [["Si", 0.9988, 0.499, 0.6052], ["Si", 0.1652, 0.835, 0.6065], ["Si", 0.9987, 0.9984, 0.6029], ["Si", 0.168, 0.3314, 0.6047], ["Si", 0.3301, 0.6623, 0.6025], ["Si", 0.3333, 0.1671, 0.6032], ["Si", 0.4986, 0.5025, 0.6022], ["Si", 0.6634, 0.8367, 0.6027], ["Si", 0.4882, 0.9925, 0.604], ["Si", 0.6635, 0.3328, 0.6034], ["Si", 0.8292, 0.6642, 0.6042], ["Si", 0.8249, 0.1627, 0.6052], ["C", 0.1637, 0.6671, 0.591], ["C", 0.328, 0.9985, 0.5898], ["C", 0.1651, 0.1652, 0.5898], ["C", 0.3304, 0.4969, 0.5888], ["C", 0.4953, 0.831, 0.589], ["C", 0.4988, 0.3348, 0.5896], ["C", 0.6668, 0.669, 0.5895], ["C", 0.8328, 0.0016, 0.59], ["C", 0.6594, 0.1629, 0.5906], ["C", 0.8326, 0.4995, 0.5905], ["C", 0.9975, 0.8298, 0.5908], ["C", 0.9971, 0.3306, 0.5921], ["Si", 0.1658, 0.667, 0.5489], ["Si", 0.3321, 0.9993, 0.5485], ["Si", 0.1664, 0.1666, 0.5483], ["Si", 0.3327, 0.4992, 0.5479], ["Si", 0.4991, 0.8329, 0.548], ["Si", 0.4997, 0.3335, 0.5481], ["Si", 0.667, 0.6673, 0.5481], ["Si", 0.8334, 0.0007, 0.5484], ["Si", 0.6652, 0.1657, 0.5487], ["Si", 0.8336, 0.5003, 0.5486], ["Si", 0.9998, 0.8323, 0.5488], ["Si", 0.9994, 0.3328, 0.5493], ["C", 0.1667, 0.5, 0.5346], ["C", 0.3333, 0.8333, 0.5346], ["C", 0.1667, 1.0, 0.5346], ["C", 0.3333, 0.3333, 0.5346], ["C", 0.5, 0.6667, 0.5346], ["C", 0.5, 0.1667, 0.5346], ["C", 0.6667, 0.5, 0.5346], ["C", 0.8333, 0.8333, 0.5346], ["C", 0.6667, 1.0, 0.5346], ["C", 0.8333, 0.3333, 0.5346], ["C", 0.0, 0.6667, 0.5346], ["C", 0.0, 0.1667, 0.5346], ["Si", 0.1667, 0.5, 0.4928], ["Si", 0.3333, 0.8333, 0.4928], ["Si", 0.1667, 1.0, 0.4928], ["Si", 0.3333, 0.3333, 0.4928], ["Si", 0.5, 0.6667, 0.4928], ["Si", 0.5, 0.1667, 0.4928], ["Si", 0.6667, 0.5, 0.4928], ["Si", 0.8333, 0.8333, 0.4928], ["Si", 0.6667, 1.0, 0.4928], ["Si", 0.8333, 0.3333, 0.4928], ["Si", 0.0, 0.6667, 0.4928], ["Si", 0.0, 0.1667, 0.4928], ["C", 0.1667, 0.6667, 0.479], ["C", 0.3333, 0.0, 0.479], ["C", 0.1667, 0.1667, 0.479], ["C", 0.3333, 0.5, 0.479], ["C", 0.5, 0.8333, 0.479], ["C", 0.5, 0.3333, 0.479], ["C", 0.6667, 0.6667, 0.479], ["C", 0.8333, 0.0, 0.479], ["C", 0.6667, 0.1667, 0.479], ["C", 0.8333, 0.5, 0.479], ["C", 0.0, 0.8333, 0.479], ["C", 0.0, 0.3333, 0.479], ["Si", 0.1667, 0.6667, 0.4374], ["Si", 0.3333, 0.0, 0.4374], ["Si", 0.1667, 0.1667, 0.4374], ["Si", 0.3333, 0.5, 0.4374], ["Si", 0.5, 0.8333, 0.4374], ["Si", 0.5, 0.3333, 0.4374], ["Si", 0.6667, 0.6667, 0.4374], ["Si", 0.8333, 0.0, 0.4374], ["Si", 0.6667, 0.1667, 0.4374], ["Si", 0.8333, 0.5, 0.4374], ["Si", 0.0, 0.8333, 0.4374], ["Si", 0.0, 0.3333, 0.4374], ["C", 1.0, 0.5, 0.4236], ["C", 0.1667, 0.8333, 0.4236], ["C", 0.0, 0.0, 0.4236], ["C", 0.1667, 0.3333, 0.4236], ["C", 0.3333, 0.6667, 0.4236], ["C", 0.3333, 0.1667, 0.4236], ["C", 0.5, 0.5, 0.4236], ["C", 0.6667, 0.8333, 0.4236], ["C", 0.5, 1.0, 0.4236], ["C", 0.6667, 0.3333, 0.4236], ["C", 0.8333, 0.6667, 0.4236], ["C", 0.8333, 0.1667, 0.4236], ["Si", 1.0, 0.5, 0.3819], ["Si", 0.1667, 0.8333, 0.3819], ["Si", 0.0, 0.0, 0.3819], ["Si", 0.1667, 0.3333, 0.3819], ["Si", 0.3333, 0.6667, 0.3819], ["Si", 0.3333, 0.1667, 0.3819], ["Si", 0.5, 0.5, 0.3819], ["Si", 0.6667, 0.8333, 0.3819], ["Si", 0.5, 1.0, 0.3819], ["Si", 0.6667, 0.3333, 0.3819], ["Si", 0.8333, 0.6667, 0.3819], ["Si", 0.8333, 0.1667, 0.3819], ["C", 0.1667, 0.6667, 0.368], ["C", 0.3333, 0.0, 0.368], ["C", 0.1667, 0.1667, 0.368], ["C", 0.3333, 0.5, 0.368], ["C", 0.5, 0.8333, 0.368], ["C", 0.5, 0.3333, 0.368], ["C", 0.6667, 0.6667, 0.368], ["C", 0.8333, 0.0, 0.368], ["C", 0.6667, 0.1667, 0.368], ["C", 0.8333, 0.5, 0.368], ["C", 0.0, 0.8333, 0.368], ["C", 0.0, 0.3333, 0.368], ["H", 0.1667, 0.6667, 0.3444], ["H", 0.3333, 0.0, 0.3444], ["H", 0.1667, 0.1667, 0.3444], ["H", 0.3333, 0.5, 0.3444], ["H", 0.5, 0.8333, 0.3444], ["H", 0.5, 0.3333, 0.3444], ["H", 0.6667, 0.6667, 0.3444], ["H", 0.8333, 0.0, 0.3444], ["H", 0.6667, 0.1667, 0.3444], ["H", 0.8333, 0.5, 0.3444], ["H", 0.0, 0.8333, 0.3444], ["H", 0.0, 0.3333, 0.3444], ["Si", 0.9922, 0.4955, 0.9979], ["Si", 0.1581, 0.8303, 0.0008], ["Si", 0.0046, 0.0057, 0.0011], ["Si", 0.1604, 0.3366, 0.0012], ["Si", 0.332, 0.6709, 0.0], ["Si", 0.328, 0.1712, 0.9986], ["Si", 0.5023, 0.5057, 0.9995], ["Si", 0.6637, 0.838, 0.0012], ["Si", 0.4985, 0.0013, 0.9994], ["Si", 0.6628, 0.3347, 0.9983], ["Si", 0.8338, 0.6761, 0.9984], ["Si", 0.8335, 0.1695, 0.9992], ["C", 0.162, 0.6645, 0.013], ["C", 0.3295, 0.0017, 0.0119], ["C", 0.167, 0.1726, 0.0148], ["C", 0.3334, 0.5031, 0.0127], ["C", 0.4974, 0.8361, 0.0148], ["C", 0.4977, 0.3351, 0.0126], ["C", 0.6662, 0.6708, 0.0135], ["C", 0.834, 0.0029, 0.0131], ["C", 0.6651, 0.169, 0.0128], ["C", 0.8293, 0.5036, 0.0119], ["C", 0.9979, 0.8367, 0.0151], ["C", 0.9956, 0.3344, 0.0157], ["Si", 0.1654, 0.6656, 0.055], ["Si", 0.3327, 0.0005, 0.0547], ["Si", 0.1669, 0.1678, 0.0558], ["Si", 0.3335, 0.5006, 0.0551], ["Si", 0.4994, 0.8339, 0.0558], ["Si", 0.4997, 0.3335, 0.0549], ["Si", 0.6669, 0.6671, 0.0553], ["Si", 0.8338, 0.001, 0.0552], ["Si", 0.6669, 0.1676, 0.0549], ["Si", 0.8328, 0.5005, 0.0544], ["Si", 0.9994, 0.8335, 0.0559], ["Si", 0.9988, 0.3334, 0.0559], ["C", 0.1667, 0.5, 0.0692], ["C", 0.3333, 0.8333, 0.0692], ["C", 0.1667, 1.0, 0.0692], ["C", 0.3333, 0.3333, 0.0692], ["C", 0.5, 0.6667, 0.0692], ["C", 0.5, 0.1667, 0.0692], ["C", 0.6667, 0.5, 0.0692], ["C", 0.8333, 0.8333, 0.0692], ["C", 0.6667, 1.0, 0.0692], ["C", 0.8333, 0.3333, 0.0692], ["C", 0.0, 0.6667, 0.0692], ["C", 0.0, 0.1667, 0.0692], ["Si", 0.1667, 0.5, 0.111], ["Si", 0.3333, 0.8333, 0.111], ["Si", 0.1667, 1.0, 0.111], ["Si", 0.3333, 0.3333, 0.111], ["Si", 0.5, 0.6667, 0.111], ["Si", 0.5, 0.1667, 0.111], ["Si", 0.6667, 0.5, 0.111], ["Si", 0.8333, 0.8333, 0.111], ["Si", 0.6667, 1.0, 0.111], ["Si", 0.8333, 0.3333, 0.111], ["Si", 0.0, 0.6667, 0.111], ["Si", 0.0, 0.1667, 0.111], ["C", 0.1667, 0.6667, 0.1248], ["C", 0.3333, 0.0, 0.1248], ["C", 0.1667, 0.1667, 0.1248], ["C", 0.3333, 0.5, 0.1248], ["C", 0.5, 0.8333, 0.1248], ["C", 0.5, 0.3333, 0.1248], ["C", 0.6667, 0.6667, 0.1248], ["C", 0.8333, 0.0, 0.1248], ["C", 0.6667, 0.1667, 0.1248], ["C", 0.8333, 0.5, 0.1248], ["C", 0.0, 0.8333, 0.1248], ["C", 0.0, 0.3333, 0.1248], ["Si", 0.1667, 0.6667, 0.1664], ["Si", 0.3333, 0.0, 0.1664], ["Si", 0.1667, 0.1667, 0.1664], ["Si", 0.3333, 0.5, 0.1664], ["Si", 0.5, 0.8333, 0.1664], ["Si", 0.5, 0.3333, 0.1664], ["Si", 0.6667, 0.6667, 0.1664], ["Si", 0.8333, 0.0, 0.1664], ["Si", 0.6667, 0.1667, 0.1664], ["Si", 0.8333, 0.5, 0.1664], ["Si", 0.0, 0.8333, 0.1664], ["Si", 0.0, 0.3333, 0.1664], ["C", 1.0, 0.5, 0.1802], ["C", 0.1667, 0.8333, 0.1802], ["C", 0.0, 0.0, 0.1802], ["C", 0.1667, 0.3333, 0.1802], ["C", 0.3333, 0.6667, 0.1802], ["C", 0.3333, 0.1667, 0.1802], ["C", 0.5, 0.5, 0.1802], ["C", 0.6667, 0.8333, 0.1802], ["C", 0.5, 1.0, 0.1802], ["C", 0.6667, 0.3333, 0.1802], ["C", 0.8333, 0.6667, 0.1802], ["C", 0.8333, 0.1667, 0.1802], ["Si", 1.0, 0.5, 0.2219], ["Si", 0.1667, 0.8333, 0.2219], ["Si", 0.0, 0.0, 0.2219], ["Si", 0.1667, 0.3333, 0.2219], ["Si", 0.3333, 0.6667, 0.2219], ["Si", 0.3333, 0.1667, 0.2219], ["Si", 0.5, 0.5, 0.2219], ["Si", 0.6667, 0.8333, 0.2219], ["Si", 0.5, 1.0, 0.2219], ["Si", 0.6667, 0.3333, 0.2219], ["Si", 0.8333, 0.6667, 0.2219], ["Si", 0.8333, 0.1667, 0.2219], ["C", 0.1667, 0.6667, 0.2358], ["C", 0.3333, 0.0, 0.2358], ["C", 0.1667, 0.1667, 0.2358], ["C", 0.3333, 0.5, 0.2358], ["C", 0.5, 0.8333, 0.2358], ["C", 0.5, 0.3333, 0.2358], ["C", 0.6667, 0.6667, 0.2358], ["C", 0.8333, 0.0, 0.2358], ["C", 0.6667, 0.1667, 0.2358], ["C", 0.8333, 0.5, 0.2358], ["C", 0.0, 0.8333, 0.2358], ["C", 0.0, 0.3333, 0.2358], ["H", 0.1667, 0.6667, 0.2594], ["H", 0.3333, 0.0, 0.2594], ["H", 0.1667, 0.1667, 0.2594], ["H", 0.3333, 0.5, 0.2594], ["H", 0.5, 0.8333, 0.2594], ["H", 0.5, 0.3333, 0.2594], ["H", 0.6667, 0.6667, 0.2594], ["H", 0.8333, 0.0, 0.2594], ["H", 0.6667, 0.1667, 0.2594], ["H", 0.8333, 0.5, 0.2594], ["H", 0.0, 0.8333, 0.2594], ["H", 0.0, 0.3333, 0.2594], ["B", 0.1744, 0.8032, 0.9155], ["B", 0.4135, 0.2583, 0.8744], ["O", 0.0236, 0.8778, 0.7858], ["O", 0.3296, 0.8236, 0.6848], ["O", 0.2687, 0.2183, 0.8774], ["N", 0.3645, 0.3814, 0.6901], ["N", 0.5209, 0.3518, 0.8956], ["O", 0.7699, 0.1648, 0.86], ["O", 0.5524, 0.963, 0.866], ["O", 0.8407, 0.8657, 0.9121], ["B", 0.5989, 0.4966, 0.8858], ["Ti", 0.7677, 0.2784, 0.9377], ["O", 0.4438, 0.7025, 0.7907], ["Ti", 0.4556, 0.354, 0.9384], ["N", 0.5296, 0.0118, 0.8028], ["O", 0.0776, 0.4656, 0.7886], ["Ti", 0.4661, 0.8321, 0.9396], ["O", 0.3457, 0.6882, 0.9639], ["O", 0.668, 0.3475, 0.6391], ["O", 0.6519, 0.8408, 0.9652], ["O", 0.546, 0.7576, 0.9159], ["B", 0.1283, 0.495, 0.7171], ["O", 0.1269, 0.1256, 0.9201], ["N", 0.809, 0.602, 0.8145], ["O", 0.929, 0.5921, 0.7518], ["O", 0.4307, 0.8842, 0.7454], ["N", 0.8718, 0.5756, 0.8675], ["Ti", 0.0109, 0.8718, 0.6675], ["N", 0.3102, 0.8361, 0.9102], ["O", 0.1218, 0.0538, 0.6895], ["N", 0.3542, 0.0859, 0.709], ["B", 0.1889, 0.0008, 0.7099], ["O", 0.68, 0.9506, 0.7089], ["N", 0.5736, 0.3244, 0.6988], ["O", 0.1883, 0.0261, 0.744], ["N", 0.8519, 0.7089, 0.9609], ["O", 0.2706, 0.1105, 0.8132], ["B", 0.1009, 0.5961, 0.7994], ["N", 0.193, 0.3346, 0.6424], ["N", 0.1747, 0.8458, 0.6452], ["Ti", 0.7599, 0.5726, 0.7749], ["Ti", 0.0966, 0.0604, 0.7967], ["O", 0.6911, 0.5988, 0.9066], ["O", 0.3432, 0.1763, 0.6391], ["N", 0.8818, 0.4664, 0.6899], ["O", 0.2703, 0.6743, 0.8521], ["Ti", 0.6813, 0.6737, 0.8285], ["O", 0.2811, 0.948, 0.8484], ["O", 0.487, 0.688, 0.6857], ["B", 0.8645, 0.9266, 0.8364], ["O", 0.9906, 0.0479, 0.8295], ["O", 0.4474, 0.2006, 0.8509], ["N", 0.1251, 0.4889, 0.6854], ["Ti", 0.3904, 0.8371, 0.7832], ["N", 0.7384, 0.1808, 0.7409], ["O", 0.1288, 0.3362, 0.9655], ["Ti", 0.9643, 0.2884, 0.7725], ["O", 0.8413, 0.4024, 0.9066], ["Ti", 0.7244, 0.463, 0.6714], ["B", 0.1212, 0.5875, 0.8529], ["B", 0.504, 0.1681, 0.6987], ["O", 0.6607, 0.1148, 0.9097], ["O", 0.0542, 0.1882, 0.7747], ["B", 0.9978, 0.335, 0.9606], ["O", 0.0038, 0.3957, 0.7334], ["O", 0.0563, 0.511, 0.8779], ["N", 0.3074, 0.1848, 0.9603], ["B", 0.5251, 0.668, 0.7731], ["Ti", 0.7013, 0.7469, 0.9355], ["N", 0.8225, 0.7523, 0.7463], ["Ti", 0.7029, 0.753, 0.7178], ["Ti", 0.3555, 0.8534, 0.869], ["N", 0.8581, 0.1937, 0.9609], ["O", 0.3198, 0.6391, 0.6378], ["Ti", 0.8763, 0.7354, 0.89], ["N", 0.0338, 0.7685, 0.9174], ["N", 0.6589, 0.8494, 0.6402], ["B", 0.6722, 0.0746, 0.716], ["B", 0.9202, 0.4906, 0.8846], ["O", 0.0358, 0.0229, 0.9655], ["Ti", 0.6347, 0.0038, 0.6622], ["B", 0.0023, 0.4818, 0.6711], ["B", 0.3418, 0.0934, 0.7403], ["O", 0.1893, 0.7267, 0.7862], ["O", 0.443, 0.1434, 0.7612], ["B", 0.904, 0.5872, 0.8361], ["O", 0.6435, 0.3214, 0.9612], ["N", 0.6402, 0.5675, 0.6959], ["B", 0.3307, 0.0849, 0.8371], ["O", 0.5848, 0.5515, 0.8586], ["O", 0.1242, 0.8091, 0.9651], ["Ti", 0.2479, 0.2241, 0.666], ["N", 0.7237, 0.8819, 0.824], ["O", 0.5225, 0.5153, 0.9627], ["N", 0.9766, 0.4571, 0.9607], ["N", 0.0346, 0.5883, 0.8282], ["Ti", 0.6462, 0.6928, 0.6588], ["O", 0.863, 0.8159, 0.8534], ["O", 0.6945, 0.3792, 0.7658], ["O", 0.5048, 0.9921, 0.9636], ["Ti", 0.6907, 0.045, 0.8262], ["B", 0.9941, 0.759, 0.9495], ["Ti", 0.822, 0.3981, 0.7293], ["B", 0.6674, 0.0902, 0.881], ["Ti", 0.6233, 0.1733, 0.774], ["O", 0.804, 0.2044, 0.7985], ["B", 0.5107, 0.4209, 0.6976], ["O", 0.0904, 0.8429, 0.7078], ["O", 0.5991, 0.6076, 0.7875], ["O", 0.2509, 0.5962, 0.7304], ["Ti", 0.3005, 0.5087, 0.6667], ["Ti", 0.4051, 0.761, 0.7135], ["O", 0.313, 0.3688, 0.9195], ["B", 0.1556, 0.114, 0.9493], ["O", 0.8297, 0.8253, 0.6843], ["O", 0.8168, 0.6624, 0.6417], ["N", 0.5936, 0.1032, 0.6939], ["O", 0.5375, 0.6945, 0.7436], ["B", 0.3168, 0.8737, 0.6571], ["O", 0.5108, 0.5252, 0.6384], ["O", 0.0074, 0.9913, 0.639], ["N", 0.4588, 0.9604, 0.6416], ["B", 0.2305, 0.2407, 0.9051], ["O", 0.9905, 0.4946, 0.6413], ["O", 0.7907, 0.1442, 0.6409], ["Ti", 0.0136, 0.798, 0.7483]]}, "structure_after_r2scan": {"lattice_angstrom": [[9.228, 5.328, 0.0], [-9.228, 5.328, 0.0], [0.0, 0.0, 45.386]], "sites_fractional": [["Si", 0.9999, 0.4964, 0.6057], ["Si", 0.169, 0.8326, 0.6068], ["Si", 0.0028, 0.9977, 0.6043], ["Si", 0.1693, 0.3295, 0.6044], ["Si", 0.3316, 0.6601, 0.6026], ["Si", 0.3356, 0.1657, 0.603], ["Si", 0.4995, 0.5004, 0.6019], ["Si", 0.6655, 0.8348, 0.6037], ["Si", 0.4918, 0.9925, 0.604], ["Si", 0.6655, 0.3306, 0.603], ["Si", 0.8308, 0.6606, 0.6041], ["Si", 0.8266, 0.161, 0.6051], ["C", 0.1648, 0.6645, 0.5912], ["C", 0.3304, 0.9971, 0.59], ["C", 0.1668, 0.1632, 0.5898], ["C", 0.3318, 0.4956, 0.5886], ["C", 0.4978, 0.83, 0.5895], ["C", 0.5007, 0.3334, 0.5896], ["C", 0.6684, 0.6675, 0.5898], ["C", 0.8356, 0.9998, 0.5909], ["C", 0.6617, 0.1615, 0.5904], ["C", 0.8346, 0.4973, 0.5904], ["C", 0.9996, 0.8287, 0.5917], ["C", 0.9982, 0.329, 0.5922], ["Si", 0.1658, 0.6665, 0.549], ["Si", 0.3324, 0.9989, 0.5485], ["Si", 0.1665, 0.166, 0.5484], ["Si", 0.3328, 0.4989, 0.5478], ["Si", 0.4996, 0.8327, 0.5482], ["Si", 0.4999, 0.3332, 0.5481], ["Si", 0.6673, 0.6674, 0.5482], ["Si", 0.834, 0.0002, 0.5487], ["Si", 0.6654, 0.1654, 0.5486], ["Si", 0.834, 0.4999, 0.5486], ["Si", 0.0003, 0.8323, 0.5491], ["Si", 0.9995, 0.3324, 0.5492], ["C", 0.1667, 0.5, 0.5346], ["C", 0.3333, 0.8333, 0.5346], ["C", 0.1667, 1.0, 0.5346], ["C", 0.3333, 0.3333, 0.5346], ["C", 0.5, 0.6667, 0.5346], ["C", 0.5, 0.1667, 0.5346], ["C", 0.6667, 0.5, 0.5346], ["C", 0.8333, 0.8333, 0.5346], ["C", 0.6667, 1.0, 0.5346], ["C", 0.8333, 0.3333, 0.5346], ["C", 0.0, 0.6667, 0.5346], ["C", 0.0, 0.1667, 0.5346], ["Si", 0.1667, 0.5, 0.4928], ["Si", 0.3333, 0.8333, 0.4928], ["Si", 0.1667, 1.0, 0.4928], ["Si", 0.3333, 0.3333, 0.4928], ["Si", 0.5, 0.6667, 0.4928], ["Si", 0.5, 0.1667, 0.4928], ["Si", 0.6667, 0.5, 0.4928], ["Si", 0.8333, 0.8333, 0.4928], ["Si", 0.6667, 1.0, 0.4928], ["Si", 0.8333, 0.3333, 0.4928], ["Si", 0.0, 0.6667, 0.4928], ["Si", 0.0, 0.1667, 0.4928], ["C", 0.1667, 0.6667, 0.479], ["C", 0.3333, 0.0, 0.479], ["C", 0.1667, 0.1667, 0.479], ["C", 0.3333, 0.5, 0.479], ["C", 0.5, 0.8333, 0.479], ["C", 0.5, 0.3333, 0.479], ["C", 0.6667, 0.6667, 0.479], ["C", 0.8333, 0.0, 0.479], ["C", 0.6667, 0.1667, 0.479], ["C", 0.8333, 0.5, 0.479], ["C", 0.0, 0.8333, 0.479], ["C", 0.0, 0.3333, 0.479], ["Si", 0.1667, 0.6667, 0.4374], ["Si", 0.3333, 0.0, 0.4374], ["Si", 0.1667, 0.1667, 0.4374], ["Si", 0.3333, 0.5, 0.4374], ["Si", 0.5, 0.8333, 0.4374], ["Si", 0.5, 0.3333, 0.4374], ["Si", 0.6667, 0.6667, 0.4374], ["Si", 0.8333, 0.0, 0.4374], ["Si", 0.6667, 0.1667, 0.4374], ["Si", 0.8333, 0.5, 0.4374], ["Si", 0.0, 0.8333, 0.4374], ["Si", 0.0, 0.3333, 0.4374], ["C", 1.0, 0.5, 0.4236], ["C", 0.1667, 0.8333, 0.4236], ["C", 0.0, 0.0, 0.4236], ["C", 0.1667, 0.3333, 0.4236], ["C", 0.3333, 0.6667, 0.4236], ["C", 0.3333, 0.1667, 0.4236], ["C", 0.5, 0.5, 0.4236], ["C", 0.6667, 0.8333, 0.4236], ["C", 0.5, 1.0, 0.4236], ["C", 0.6667, 0.3333, 0.4236], ["C", 0.8333, 0.6667, 0.4236], ["C", 0.8333, 0.1667, 0.4236], ["Si", 1.0, 0.5, 0.3819], ["Si", 0.1667, 0.8333, 0.3819], ["Si", 0.0, 0.0, 0.3819], ["Si", 0.1667, 0.3333, 0.3819], ["Si", 0.3333, 0.6667, 0.3819], ["Si", 0.3333, 0.1667, 0.3819], ["Si", 0.5, 0.5, 0.3819], ["Si", 0.6667, 0.8333, 0.3819], ["Si", 0.5, 1.0, 0.3819], ["Si", 0.6667, 0.3333, 0.3819], ["Si", 0.8333, 0.6667, 0.3819], ["Si", 0.8333, 0.1667, 0.3819], ["C", 0.1667, 0.6667, 0.368], ["C", 0.3333, 0.0, 0.368], ["C", 0.1667, 0.1667, 0.368], ["C", 0.3333, 0.5, 0.368], ["C", 0.5, 0.8333, 0.368], ["C", 0.5, 0.3333, 0.368], ["C", 0.6667, 0.6667, 0.368], ["C", 0.8333, 0.0, 0.368], ["C", 0.6667, 0.1667, 0.368], ["C", 0.8333, 0.5, 0.368], ["C", 0.0, 0.8333, 0.368], ["C", 0.0, 0.3333, 0.368], ["H", 0.1667, 0.6667, 0.3444], ["H", 0.3333, 0.0, 0.3444], ["H", 0.1667, 0.1667, 0.3444], ["H", 0.3333, 0.5, 0.3444], ["H", 0.5, 0.8333, 0.3444], ["H", 0.5, 0.3333, 0.3444], ["H", 0.6667, 0.6667, 0.3444], ["H", 0.8333, 0.0, 0.3444], ["H", 0.6667, 0.1667, 0.3444], ["H", 0.8333, 0.5, 0.3444], ["H", 0.0, 0.8333, 0.3444], ["H", 0.0, 0.3333, 0.3444], ["Si", 0.0029, 0.5008, 0.9987], ["Si", 0.1609, 0.8307, 0.0008], ["Si", 0.0061, 0.0047, 0.001], ["Si", 0.1605, 0.3338, 0.0005], ["Si", 0.3341, 0.6723, 0.9999], ["Si", 0.3297, 0.1697, 0.9988], ["Si", 0.5036, 0.5039, 0.9993], ["Si", 0.6668, 0.8361, 0.0004], ["Si", 0.5048, 0.0027, 0.9988], ["Si", 0.6634, 0.3323, 0.9983], ["Si", 0.8362, 0.6725, 0.9991], ["Si", 0.8354, 0.1729, 0.0002], ["C", 0.1673, 0.6689, 0.014], ["C", 0.3335, 0.0013, 0.0112], ["C", 0.1682, 0.1715, 0.0148], ["C", 0.334, 0.5023, 0.0118], ["C", 0.5017, 0.8369, 0.0142], ["C", 0.4991, 0.3347, 0.0128], ["C", 0.6679, 0.6696, 0.0134], ["C", 0.8354, 0.0031, 0.0125], ["C", 0.6665, 0.1691, 0.0135], ["C", 0.8321, 0.5013, 0.0118], ["C", 0.9998, 0.8362, 0.015], ["C", 0.9989, 0.3352, 0.016], ["Si", 0.1665, 0.6665, 0.0554], ["Si", 0.3335, 0.0001, 0.0545], ["Si", 0.167, 0.1677, 0.0557], ["Si", 0.3333, 0.5001, 0.0548], ["Si", 0.5002, 0.8341, 0.0555], ["Si", 0.4997, 0.3334, 0.0549], ["Si", 0.667, 0.6669, 0.0552], ["Si", 0.8339, 0.0008, 0.0551], ["Si", 0.6669, 0.1674, 0.0552], ["Si", 0.8329, 0.4997, 0.0544], ["Si", 0.9996, 0.8334, 0.0558], ["Si", 0.9994, 0.3334, 0.0561], ["C", 0.1667, 0.5, 0.0692], ["C", 0.3333, 0.8333, 0.0692], ["C", 0.1667, 1.0, 0.0692], ["C", 0.3333, 0.3333, 0.0692], ["C", 0.5, 0.6667, 0.0692], ["C", 0.5, 0.1667, 0.0692], ["C", 0.6667, 0.5, 0.0692], ["C", 0.8333, 0.8333, 0.0692], ["C", 0.6667, 1.0, 0.0692], ["C", 0.8333, 0.3333, 0.0692], ["C", 0.0, 0.6667, 0.0692], ["C", 0.0, 0.1667, 0.0692], ["Si", 0.1667, 0.5, 0.111], ["Si", 0.3333, 0.8333, 0.111], ["Si", 0.1667, 1.0, 0.111], ["Si", 0.3333, 0.3333, 0.111], ["Si", 0.5, 0.6667, 0.111], ["Si", 0.5, 0.1667, 0.111], ["Si", 0.6667, 0.5, 0.111], ["Si", 0.8333, 0.8333, 0.111], ["Si", 0.6667, 1.0, 0.111], ["Si", 0.8333, 0.3333, 0.111], ["Si", 0.0, 0.6667, 0.111], ["Si", 0.0, 0.1667, 0.111], ["C", 0.1667, 0.6667, 0.1248], ["C", 0.3333, 0.0, 0.1248], ["C", 0.1667, 0.1667, 0.1248], ["C", 0.3333, 0.5, 0.1248], ["C", 0.5, 0.8333, 0.1248], ["C", 0.5, 0.3333, 0.1248], ["C", 0.6667, 0.6667, 0.1248], ["C", 0.8333, 0.0, 0.1248], ["C", 0.6667, 0.1667, 0.1248], ["C", 0.8333, 0.5, 0.1248], ["C", 0.0, 0.8333, 0.1248], ["C", 0.0, 0.3333, 0.1248], ["Si", 0.1667, 0.6667, 0.1664], ["Si", 0.3333, 0.0, 0.1664], ["Si", 0.1667, 0.1667, 0.1664], ["Si", 0.3333, 0.5, 0.1664], ["Si", 0.5, 0.8333, 0.1664], ["Si", 0.5, 0.3333, 0.1664], ["Si", 0.6667, 0.6667, 0.1664], ["Si", 0.8333, 0.0, 0.1664], ["Si", 0.6667, 0.1667, 0.1664], ["Si", 0.8333, 0.5, 0.1664], ["Si", 0.0, 0.8333, 0.1664], ["Si", 0.0, 0.3333, 0.1664], ["C", 1.0, 0.5, 0.1802], ["C", 0.1667, 0.8333, 0.1802], ["C", 0.0, 0.0, 0.1802], ["C", 0.1667, 0.3333, 0.1802], ["C", 0.3333, 0.6667, 0.1802], ["C", 0.3333, 0.1667, 0.1802], ["C", 0.5, 0.5, 0.1802], ["C", 0.6667, 0.8333, 0.1802], ["C", 0.5, 1.0, 0.1802], ["C", 0.6667, 0.3333, 0.1802], ["C", 0.8333, 0.6667, 0.1802], ["C", 0.8333, 0.1667, 0.1802], ["Si", 1.0, 0.5, 0.2219], ["Si", 0.1667, 0.8333, 0.2219], ["Si", 0.0, 0.0, 0.2219], ["Si", 0.1667, 0.3333, 0.2219], ["Si", 0.3333, 0.6667, 0.2219], ["Si", 0.3333, 0.1667, 0.2219], ["Si", 0.5, 0.5, 0.2219], ["Si", 0.6667, 0.8333, 0.2219], ["Si", 0.5, 1.0, 0.2219], ["Si", 0.6667, 0.3333, 0.2219], ["Si", 0.8333, 0.6667, 0.2219], ["Si", 0.8333, 0.1667, 0.2219], ["C", 0.1667, 0.6667, 0.2358], ["C", 0.3333, 0.0, 0.2358], ["C", 0.1667, 0.1667, 0.2358], ["C", 0.3333, 0.5, 0.2358], ["C", 0.5, 0.8333, 0.2358], ["C", 0.5, 0.3333, 0.2358], ["C", 0.6667, 0.6667, 0.2358], ["C", 0.8333, 0.0, 0.2358], ["C", 0.6667, 0.1667, 0.2358], ["C", 0.8333, 0.5, 0.2358], ["C", 0.0, 0.8333, 0.2358], ["C", 0.0, 0.3333, 0.2358], ["H", 0.1667, 0.6667, 0.2594], ["H", 0.3333, 0.0, 0.2594], ["H", 0.1667, 0.1667, 0.2594], ["H", 0.3333, 0.5, 0.2594], ["H", 0.5, 0.8333, 0.2594], ["H", 0.5, 0.3333, 0.2594], ["H", 0.6667, 0.6667, 0.2594], ["H", 0.8333, 0.0, 0.2594], ["H", 0.6667, 0.1667, 0.2594], ["H", 0.8333, 0.5, 0.2594], ["H", 0.0, 0.8333, 0.2594], ["H", 0.0, 0.3333, 0.2594], ["B", 0.1703, 0.7649, 0.9164], ["B", 0.4152, 0.2038, 0.8762], ["O", 0.0363, 0.8241, 0.7862], ["O", 0.3448, 0.8171, 0.6849], ["O", 0.2758, 0.1809, 0.8776], ["N", 0.3653, 0.3679, 0.6884], ["N", 0.524, 0.2981, 0.8971], ["O", 0.7635, 0.0938, 0.8635], ["O", 0.5462, 0.8873, 0.8648], ["O", 0.8236, 0.8115, 0.9096], ["B", 0.6041, 0.4433, 0.8876], ["Ti", 0.7036, 0.1935, 0.9382], ["O", 0.4588, 0.6544, 0.7922], ["Ti", 0.4652, 0.3407, 0.9386], ["N", 0.5393, 0.959, 0.8039], ["O", 0.0685, 0.4065, 0.79], ["Ti", 0.4827, 0.8236, 0.9377], ["O", 0.3542, 0.6999, 0.9642], ["O", 0.6708, 0.3375, 0.6388], ["O", 0.6579, 0.8303, 0.9638], ["O", 0.5331, 0.715, 0.9173], ["B", 0.1413, 0.4752, 0.7166], ["O", 0.1295, 0.1169, 0.9199], ["N", 0.8151, 0.5477, 0.8163], ["O", 0.9466, 0.5608, 0.7517], ["O", 0.4357, 0.85, 0.7484], ["N", 0.853, 0.5048, 0.8706], ["Ti", 0.0284, 0.8718, 0.6691], ["N", 0.3065, 0.803, 0.9098], ["O", 0.1429, 0.0479, 0.6919], ["N", 0.3711, 0.0655, 0.7125], ["B", 0.209, 0.991, 0.7118], ["O", 0.6675, 0.9151, 0.7097], ["N", 0.5723, 0.3088, 0.6968], ["O", 0.2037, 0.002, 0.7473], ["N", 0.8532, 0.698, 0.9611], ["O", 0.2825, 0.0599, 0.8142], ["B", 0.1004, 0.533, 0.8043], ["N", 0.1941, 0.33, 0.6419], ["N", 0.1839, 0.8418, 0.646], ["Ti", 0.7801, 0.5326, 0.7761], ["Ti", 0.1109, 0.0092, 0.7964], ["O", 0.681, 0.5434, 0.9103], ["O", 0.346, 0.1706, 0.6391], ["N", 0.8836, 0.4385, 0.6915], ["O", 0.2542, 0.5989, 0.8588], ["Ti", 0.6879, 0.6206, 0.8297], ["O", 0.2787, 0.8805, 0.847], ["O", 0.489, 0.668, 0.6858], ["B", 0.8799, 0.8717, 0.8371], ["O", 0.0057, 0.9911, 0.8295], ["O", 0.4435, 0.1295, 0.8551], ["N", 0.1315, 0.479, 0.685], ["Ti", 0.3963, 0.7832, 0.7852], ["N", 0.7633, 0.1404, 0.7442], ["O", 0.1197, 0.3186, 0.9649], ["Ti", 0.9617, 0.2299, 0.7728], ["O", 0.8112, 0.3238, 0.91], ["Ti", 0.7327, 0.4471, 0.6715], ["B", 0.1051, 0.5133, 0.8585], ["B", 0.518, 0.1565, 0.7007], ["O", 0.6294, 0.0183, 0.9107], ["O", 0.0519, 0.1313, 0.7754], ["B", 0.0036, 0.3455, 0.9597], ["O", 0.0208, 0.3645, 0.7325], ["O", 0.0325, 0.4376, 0.8831], ["N", 0.3083, 0.1812, 0.9604], ["B", 0.5433, 0.6277, 0.7739], ["Ti", 0.6926, 0.709, 0.9369], ["N", 0.8336, 0.7174, 0.7459], ["Ti", 0.7149, 0.7271, 0.7183], ["Ti", 0.3481, 0.7875, 0.8698], ["N", 0.8527, 0.2103, 0.9618], ["O", 0.3227, 0.6377, 0.638], ["Ti", 0.8662, 0.6793, 0.8918], ["N", 0.0289, 0.7302, 0.9182], ["N", 0.6644, 0.8443, 0.6419], ["B", 0.684, 0.0492, 0.7186], ["B", 0.8951, 0.4172, 0.8885], ["O", 0.0362, 0.0183, 0.9654], ["Ti", 0.6405, 0.9994, 0.6625], ["B", 0.0056, 0.4674, 0.6716], ["B", 0.3577, 0.0639, 0.7436], ["O", 0.2018, 0.6658, 0.7939], ["O", 0.4607, 0.1092, 0.7642], ["B", 0.897, 0.5207, 0.8397], ["O", 0.6323, 0.3048, 0.9615], ["N", 0.6431, 0.5516, 0.6939], ["B", 0.3326, 0.0223, 0.8384], ["O", 0.5941, 0.5047, 0.8605], ["O", 0.1268, 0.8079, 0.965], ["Ti", 0.2437, 0.2136, 0.6645], ["N", 0.739, 0.8309, 0.8254], ["O", 0.5292, 0.51, 0.9625], ["N", 0.017, 0.4817, 0.9624], ["N", 0.0261, 0.5159, 0.8326], ["Ti", 0.6539, 0.682, 0.6584], ["O", 0.876, 0.7593, 0.8538], ["O", 0.7169, 0.3415, 0.7666], ["O", 0.5339, 0.0079, 0.9625], ["Ti", 0.6988, 0.9877, 0.8277], ["B", 0.9953, 0.743, 0.9497], ["Ti", 0.8438, 0.3647, 0.7306], ["B", 0.6523, 0.0075, 0.8817], ["Ti", 0.6335, 0.1239, 0.7765], ["O", 0.8085, 0.1514, 0.801], ["B", 0.5111, 0.4049, 0.6954], ["O", 0.107, 0.8324, 0.7079], ["O", 0.618, 0.5652, 0.7874], ["O", 0.2639, 0.5778, 0.7297], ["Ti", 0.3069, 0.5038, 0.6656], ["Ti", 0.4183, 0.7487, 0.7129], ["O", 0.3283, 0.353, 0.9166], ["B", 0.1562, 0.1093, 0.9493], ["O", 0.8436, 0.8139, 0.6851], ["O", 0.816, 0.6507, 0.6414], ["N", 0.6179, 0.1011, 0.6982], ["O", 0.5554, 0.6612, 0.7448], ["B", 0.3264, 0.8689, 0.6575], ["O", 0.5098, 0.5218, 0.6381], ["O", 0.023, 0.9965, 0.6408], ["N", 0.4679, 0.9629, 0.6422], ["B", 0.2399, 0.2212, 0.9038], ["O", 0.99, 0.4902, 0.6421], ["O", 0.7916, 0.1396, 0.6411], ["Ti", 0.0228, 0.7649, 0.7469]]}, "definitions": "The barrier for holes is the channel's valence edge less the insulator's, and that for electrons is the insulator's conduction edge less the channel's. By our own rule, the glass's valence edge passes over one filled level for every 20 anions, which in oxides usually puts it 0.2 to 0.7 eV under the highest, and with nitrogen can put it further. Its conduction edge passes over up to as many empty levels that are spread over fewer than ten atoms.", "run_times": ["r²SCAN and HSE06 on the channel's crystal (8 atoms): 8 s on 16 vCPUs (Intel Xeon).", "melt, quench and vibrations of the glass with PET-MAD, 6 runs (121 atoms): 1,497 to 3,290 s each on 4 vCPUs (AMD EPYC, Intel Xeon).", "r²SCAN relaxation of the glass in the DFT code, 6 runs (121 atoms): 333 to 640 s each on 16 vCPUs (AMD EPYC, Intel Xeon).", "levels of the glass in the DFT code, once with HSE06 and twice with dielectric-dependent PBE0, 6 runs (121 atoms): 340 to 1,457 s each on 16 vCPUs (AMD EPYC, Intel Xeon).", "melt and quench of the insulator on the channel with PET-MAD, 10 runs (294 atoms): 616 to 1,744 s each on 16 vCPUs (AMD EPYC, Intel Xeon).", "r²SCAN relaxation of the stack in the DFT code, 10 runs (390 atoms): 265 to 1,107 s each on 16 vCPUs (Intel Xeon)."]}